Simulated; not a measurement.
{"formula": "C9H16O5", "space_group": "P2_1", "property": "band gap", "method": {"name": "HSE06, without phonons or spin–orbit coupling, but for the values that name the coupling", "program": "dft", "known_error": "In our tests on crystals of molecules or rare-gas atoms, HSE06's gap was 2 to 4.6 eV narrower than our G₀W₀'s and 3.8 narrower than one measured band gap, though 0.3 above one edge of absorption."}, "notes": ["Coordinates of k are in the reciprocal axes of the conventional cell."], "values": {"band_gap_eV": 7.27, "gap_type": "direct", "valence_top_at": "Γ", "conduction_bottom_at": "Γ", "least_direct_gap_eV": 7.27, "band_gap_with_spin_orbit_eV": 7.27}, "structure": {"cell": {"a": 6.05, "b": 9.539, "c": 8.093, "beta": 102.49}, "sites": [["C", "2a", 0.0093, 0, 0.1224], ["C", "2a", 0.0911, 0.1817, 0.705], ["C", "2a", 0.1526, 0.3243, 0.6454], ["C", "2a", 0.1639, 0.9395, 0.2789], ["C", "2a", 0.2223, 0.4294, 0.9206], ["C", "2a", 0.2666, 0.3147, 0.4976], ["C", "2a", 0.2702, 0.6767, 0.9134], ["C", "2a", 0.374, 0.5467, 1.0097], ["C", "2a", 0.3748, 0.7195, 0.7661], ["H", "2a", -0.0243, 0.1275, 0.6028], ["H", "2a", 0.0108, 0.1868, 0.8129], ["H", "2a", 0.0899, 0.9887, 0.0137], ["H", "2a", 0.1568, 0.2633, 0.3901], ["H", "2a", 0.2222, 0.3375, 1.0017], ["H", "2a", 0.2465, 0.8446, 0.2461], ["H", "2a", 0.2452, 0.1199, 0.7402], ["H", "2a", 0.213, 0.8671, 0.6091], ["H", "2a", 0.2866, 0.7652, 1.0014], ["H", "2a", 0.2959, 0.0147, 0.3322], ["H", "2a", 0.3072, 0.4198, 0.4603], ["H", "2a", 0.3175, 0.6483, 0.6595], ["H", "2a", 0.4226, 0.2545, 0.536], ["H", "2a", 0.4601, 0.4849, 0.2396], ["H", "2a", 0.4403, 0.212, 0.1957], ["H", "2a", 0.4507, 0.0296, 0.0018], ["O", "2a", 0.0332, 0.6462, 0.8539], ["O", "2a", 0.0446, 0.9108, 0.4098], ["O", "2a", 0.3063, 0.3971, 0.7741], ["O", "2a", 0.3184, 0.8612, 0.7192], ["O", "2a", 0.3592, 0.5582, 0.1808]], "relaxed_in": "r²SCAN+rVV10", "starting_structure": "a measured one from the Crystallography Open Database"}, "ground_state": {"method": "r²SCAN+rVV10", "program": "dft", "energy_above_hull_meV_per_atom": 193, "band_gap_eV": 5.98, "magnetic_order": "none"}, "notes_on_the_results": {"notes": ["The valence bands are as high at the zone-boundary point k = (0.5, 0, −0.5), to within 0.01 eV.", "Spin–orbit coupling doesn't change the gap in r²SCAN on this structure, and so is taken not to change HSE06's.", "The remaining notes are on the crystal's structure and ground state.", "Its volume ends 8% smaller than in the measured structure from which it began. The calculation leaves out thermal and zero-point expansion."]}, "run_times": {"this_property": ["HSE06 single point with band energies (60 atoms, 12 k-points, bands at 7 k-points): 35 s on 16 vCPUs (AMD EPYC).", "r²SCAN single point, 2 runs (60 atoms): 8 s (20 k-points) and 20 s (96 k-points) on 16 vCPUs (AMD EPYC).", "r²SCAN single point with band energies, 2 runs (60 atoms, 20 k-points): 15 s (bands at 22 k-points) and 28 s (bands at 78 k-points) on 16 vCPUs (AMD EPYC).", "r²SCAN+SOC single point with band energies (60 atoms, 20 k-points, with a search for the band edges over many further k-points): 2.2 min on 16 vCPUs (AMD EPYC).", "Together these used 64 vCPU-minutes.", "Of these, the runs added for a study of the band edges with spin–orbit coupling (methods run: r²SCAN, r²SCAN+SOC) used 55 vCPU-minutes.", "A calculation may also rest on runs that weren't added for it."]}}